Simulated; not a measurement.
{"formula": "PbC4O4", "space_group": "I4_1/amd", "property": "Bader charges", "method": {"name": "r²SCAN, with Bader's analysis of the density", "program": "our DFT code", "known_error": "In our tests on over 100 crystals, our DFT code's and VASP's mean charges of an element differed by 0.01 e in the median, and by about 0.3 e at most, in perchlorates, where our DFT code's match a calculation with all the electrons."}, "notes": ["Sites are numbered by element in the order of the structure's list, and are given only where an element's atoms differ by 0.05 e or more.", "A Bader charge is not an oxidation state: in a salt it's usually smaller, and in an alloy it also counts how the atoms share the space.", "Our own script averages the atoms' charges, and gives any maximum of the density on a bond between two like atoms of a non-metal or metalloid to those atoms.", "The values leave out spin–orbit coupling.", "The remaining notes are on the crystal's structure and ground state.", "The gap in r²SCAN is typically 20 to 30% too narrow, by our tests."], "structure": {"origin_choice": 2, "cell": {"a": 7.362, "c": 10.344}, "sites": [["Pb", "4a", 0, 0.75, 0.125], ["C", "8e", 0, 0.25, 0.1769], ["C", "8e", 0, 0.25, 0.3166], ["O", "16h", 0, 0.0998, 0.1189]], "relaxed_in": "r²SCAN", "starting_structure": "a calculated one from the Materials Project"}, "values": {"mean_charges_e": {"Pb": 1.58, "C": 0.86, "O": -1.25}, "charges_of_unlike_sites_e": {"C1": 1.85, "C2": -0.14}, "mean_basin_volumes_Å3": {"Pb": 22.4, "C": 9.8, "O": 17.9}}, "ground_state": {"method": "r²SCAN", "program": "our DFT code", "energy_above_hull_meV_per_atom": 366, "magnetic_order": "none"}, "notes_on_the_results": {"notes": ["The basins leave out 5% of the cell, where the density is under 0.001 electrons per bohr³."]}, "run_times": {"this_property": ["Our DFT code, r²SCAN single point with Bader charges (18 atoms, 5×5×5 k-mesh): 33 s on 4 vCPUs (AMD EPYC)."]}}